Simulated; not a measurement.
{"molecule": "MnH(CO)4", "what": "How tetracarbonylhydridomanganese ionises, takes up an electron and breaks into ions, in the gas", "formula": "C4HMnO4", "ligands": {"CO": "carbonyl"}, "about": "Each species is calculated as one molecule in vacuum, in its lowest form found. Molecules are chosen to fill series, and some have never been made.", "series": ["The ions of MH(CO)4, in the gas", "The ions of Mn(CO)4X, in the gas", "The ions of MnH(CO)ₙ, in the gas", "Ions by the loss of H from MH(CO)4, in the gas", "Ions by the loss of X from Mn(CO)4X, in the gas", "Ions by the loss of H from MnH(CO)ₙ, in the gas", "Ions by the loss of CO from MH(CO)4, in the gas", "Ions by the loss of CO from Mn(CO)4X, in the gas", "Ions by the loss of CO from MnH(CO)ₙ, in the gas"], "method": {"program": "PySCF 2.15.1, with density fitting. Our own code converges most of its orbitals, by direct minimisation, moves the atoms, and does some of its sums in a faster order.", "structures": "Relaxed in ωB97X-D3(BJ) and def2-TZVP (def2-SVP on C and H past 12 atoms), with core potentials beyond Kr, and with diffuse s and p functions for an anion. Differences of its forces gave the harmonic vibrations. Hirshfeld's charges and spins rest on spherical, spin-restricted Hartree–Fock atoms in their ground configurations, with fractional fillings.", "search": "A neutral's shapes, conformers and spins were searched with the learned potential OrbMol-v2, and then with DFT. Each ion was relaxed in its likely spins, first in def2-SVP, from the neutral's structure, from forms that the potential proposed and, with up to 8 atoms, from stretched and bent ones. It's the lowest form that any start reached, even if its bonds changed. Other isomers weren't searched for, and may lie lower.", "energies": "Differences of single points on those structures, with all electrons and scalar relativity (X2C), in x2c-TZVPPall with diffuse s, p and d functions (on H, x2c-TZVPall with a diffuse s). Each electronic state is the lowest found in ωB97X-D3(BJ), and the other methods start from it. Open shells are unrestricted, and so is a singlet where that was found to lower it. The main method is ωB97M-V, whose VV10 term is added after convergence, and B2GP-PLYP is a double hybrid. Each species has the spin that is lowest in ωB97M-V, unless all three other functionals put another lower. PBE0, and r²SCAN more so, tend to spread a hole or an extra electron too widely, which makes such ions too stable. An anion counts only if it holds its electron, in ωB97M-V and at its own structure, since the energy of one that doesn't depends on the basis.", "CCSD(T)": "On BHandHLYP's determinant of the same state, in x2c-QZVPPall with diffuse s to f functions (on H, x2c-TZVPPall with diffuse s and p). The empty orbitals are cut to the natural ones with fillings over about 10⁻⁴, and MP2 adds the rest. The valence is correlated, with the outer core of groups 1 to 12 and the filled d shell of groups 13 and 14. It isn't extrapolated to a complete basis.", "shared_terms": "Every method's value includes the same spin–orbit shift, from two-component X2C with Boettger's screening, in a split-valence basis, with 30% exact and 70% non-collinear Slater exchange, whose spin part is scaled where a transition metal's spin would otherwise change. In tests that scaling itself lowered a state by up to 0.14 eV (2% of an ionisation energy), and which states had it isn't recorded. The shift can also miss much of a degenerate level's lowering, which matters most in small radicals of heavy metals. Adiabatic values and thresholds are for 0 K, with the same unscaled zero-point energies. Vertical ones have none. An affinity is positive where the anion lies below the neutral.", "neutrals_whose_search_was_refined_in_PBE0-D3(BJ)_in_dft": ["MnH(CO)4", "Mn(CO)4", "CO"]}, "checks_against_measurements": ["On 24 measured vertical ionisation energies of transition metals' compounds (d⁰ and d¹⁰ halides and oxides, metallocenes and two carbonyls), ωB97M-V is off by a mean of 0.22 eV (2.3%), which passes the limit of 5% that was set beforehand, as do its trends. It had no case like this one, so this counts as unchecked.", "On 23 measured adiabatic ionisation energies of transition metals' compounds (small oxides, carbonyls, Cp compounds and three monofluorides), ωB97M-V is off by a mean of 0.22 eV (2.9%), which passes the limit of 5% that was set beforehand, as do its trends. It had no case like this one, so this counts as unchecked.", "On 36 measured adiabatic electron affinities of transition metals' compounds (mostly oxides and carbonyls, with only two halides), ωB97M-V is off by a mean of 0.20 eV (9.8%), which passes the limit of 12% that was set beforehand, as do its trends. It had no case like this one, so this counts as unchecked.", "On 14 measured vertical detachment energies (two thirds of them of metal halides' closed-shell anions), ωB97M-V is off by a mean of 0.13 eV (2.7%), but that is too few to judge. It gave no value for 1 more. Its mean signed error is -2.0%, and its largest is 0.22 eV. Its differences between related molecules are 17% off, and 5 of the 5 that are clearly not zero have the right sign. The other methods' mean errors are PBE0-D3(BJ) 11.1% on 14, r²SCAN-D4 15.0% on 14, B2GP-PLYP-D3(BJ) 5.4% on 14, CCSD(T) 1.2% on 14.", "On 16 measured thresholds of dissociative ionisation (of halomethanes, three hydrides and three carbonyls), ωB97M-V is off by a mean of 0.25 eV (2.1%), which passes the limit of 3% that was set beforehand, as do its trends. It had no case like this one, so this counts as unchecked.", "Vertical affinities and the other thresholds have no check of their own."], "check_of_the_search": "120 of these molecules, of up to 25 atoms, were drawn at random and calculated again from other starts, with twice the search. Of 63 main-group ones, 59 kept their ionisation energies and adiabatic affinity within 0.05 eV (about 0.5% of an ionisation energy), and in 1 a value changed by over 0.2 eV or only one search found the ion. Of 57 with a transition metal, 54 kept their ionisation energies and adiabatic affinity within 0.05 eV (about 0.5% of an ionisation energy), and in none a value changed by over 0.2 eV or only one search found the ion.", "check_in_a_second_code": "Psi4 1.11 repeated ωB97M-V's single points for 56 small molecules drawn at random, from its own first guess and with no search for the electronic state. Of 99 adiabatic ionisation energies and affinities, 88 agree within 0.02 eV (about 0.2% of an ionisation energy, or 1% of an affinity), and 9 differ by over 0.1 eV. In 8 of those Psi4's total energies are the higher, as they would be if it stopped in a higher state. The median difference is 0.3 meV. ", "doubts": ["Some of these results are doubtful; see the notes after them."], "ionisation": {"vertical_ionisation_energy": {"eV": {"ωB97M-V": 8.56, "PBE0-D3(BJ)": 8.72, "r²SCAN-D4": 8.98, "B2GP-PLYP-D3(BJ)": 9.52, "CCSD(T)": 8.85}, "agreement": "They agree on its sign, and span 0.96 eV (11% of ωB97M-V's).", "of_which_eV": {"spin–orbit": 0.0}}, "adiabatic_ionisation_energy": {"eV": {"ωB97M-V": 7.67, "PBE0-D3(BJ)": 8.06, "r²SCAN-D4": 8.84, "B2GP-PLYP-D3(BJ)": 9.09, "CCSD(T)": 8.32}, "agreement": "They agree on its sign, and span 1.42 eV (19% of ωB97M-V's).", "of_which_eV": {"zero-point": -0.11, "spin–orbit": 0.0}}, "the_ion's_relaxation_from_the_neutral's_structure_in_ωB97M-V_eV": -0.78, "the_orbital_that_is_emptied_in_ωB97M-V": {"percent_on": {"Mn 3d": 78, "O 2p": 12, "C 2p": 9}, "rms_radius_Å": 1.4, "without_that_electron_it_is_a": "doublet"}}, "attachment": {"vertical_electron_affinity": {"eV": {"ωB97M-V": 1.62, "PBE0-D3(BJ)": 1.93, "r²SCAN-D4": 2.13, "B2GP-PLYP-D3(BJ)": 2.7, "CCSD(T)": 1.96}, "agreement": "They agree on its sign, and span 1.08 eV (67% of ωB97M-V's).", "of_which_eV": {"spin–orbit": 0.0}}, "adiabatic_electron_affinity": {"eV": {"ωB97M-V": 1.95, "PBE0-D3(BJ)": 2.3, "r²SCAN-D4": 2.56, "B2GP-PLYP-D3(BJ)": 2.88, "CCSD(T)": 2.34}, "agreement": "They agree on its sign, and span 0.93 eV (48% of ωB97M-V's).", "of_which_eV": {"zero-point": 0.04, "spin–orbit": 0.0}}, "anion's_vertical_detachment_energy": {"eV": {"ωB97M-V": 2.29, "PBE0-D3(BJ)": 2.57, "r²SCAN-D4": 2.74, "B2GP-PLYP-D3(BJ)": 3.07, "CCSD(T)": 2.58}, "agreement": "They agree on its sign, and span 0.78 eV (34% of ωB97M-V's).", "of_which_eV": {"spin–orbit": 0.0}}, "the_ion's_relaxation_from_the_neutral's_structure_in_ωB97M-V_eV": -0.29, "the_extra_electron's_orbital_in_the_relaxed_anion_in_ωB97M-V": {"percent_on": {"Mn 3d": 43, "C 2p": 31, "O 2p": 14, "C 2s": 4, "beyond the free atoms' filled and partly filled shells": 5}, "rms_radius_Å": 1.8, "without_that_electron_it_is_a": "singlet"}}, "breaking": {"a_threshold_is": "The least energy that an electron has to bring, for two parts at rest in their lowest forms. An ion can appear later than that, since no barrier or rate of breaking is calculated, and attachment happens only at the molecule's resonances, which aren't calculated either. A negative threshold means that the step gives out energy. To break a bond into neutrals or an ion pair, an electron usually has to excite the molecule first, which can take several eV more than the energy given. Only the breaks that are listed were calculated, and another, such as one within a ligand or the loss of H2 or HX, may need less.", "breaks": [{"parts": [{"species": "Mn(CO)4", "name": "tetracarbonylmanganese", "spins": {"Mn(CO)4": "doublet", "Mn(CO)4⁺": "quintet", "Mn(CO)4⁻": "triplet"}, "in_ωB97M-V_eV": {"adiabatic ionisation energy": 6.46, "adiabatic electron affinity": 1.96}}, {"species": "H", "name": "hydrogen atom", "spins": {"H": "doublet", "H⁺": "singlet", "H⁻": "singlet"}, "in_ωB97M-V_eV": {"adiabatic ionisation energy": 13.45, "adiabatic electron affinity": 0.76}}], "thresholds": [{"bond dissociation energy at 0 K": "MnH(CO)4 → Mn(CO)4 + H", "eV": {"ωB97M-V": 2.89, "PBE0-D3(BJ)": 2.57, "r²SCAN-D4": 2.7, "B2GP-PLYP-D3(BJ)": 3.02, "CCSD(T)": 2.99}, "agreement": "They agree on its sign, and span 0.45 eV (16% of ωB97M-V's).", "of_which_eV": {"zero-point": -0.23, "spin–orbit": 0.0}}, {"dissociative ionisation": "e⁻ + MnH(CO)4 → Mn(CO)4⁺ + H + 2 e⁻", "eV": {"ωB97M-V": 9.35, "PBE0-D3(BJ)": 9.64, "r²SCAN-D4": 10.62, "B2GP-PLYP-D3(BJ)": 10.76, "CCSD(T)": 10.11}, "agreement": "They agree on its sign, and span 1.41 eV (15% of ωB97M-V's).", "of_which_eV": {"zero-point": -0.34, "spin–orbit": 0.0}, "dissociation_energy_of_MnH(CO)4⁺_into_these_in_ωB97M-V_eV": 1.69}, {"dissociative ionisation": "e⁻ + MnH(CO)4 → Mn(CO)4 + H⁺ + 2 e⁻", "eV": {"ωB97M-V": 16.34, "PBE0-D3(BJ)": 16.21, "r²SCAN-D4": 16.31, "B2GP-PLYP-D3(BJ)": 16.6, "CCSD(T)": 16.59}, "agreement": "They agree on its sign, and span 0.39 eV (2% of ωB97M-V's).", "of_which_eV": {"zero-point": -0.23, "spin–orbit": 0.0}, "dissociation_energy_of_MnH(CO)4⁺_into_these_in_ωB97M-V_eV": 8.68}, {"dissociative attachment": "e⁻ + MnH(CO)4 → Mn(CO)4⁻ + H", "eV": {"ωB97M-V": 0.93, "PBE0-D3(BJ)": 0.41, "r²SCAN-D4": 0.19, "B2GP-PLYP-D3(BJ)": -0.53, "CCSD(T)": 0.55}, "agreement": "They disagree on its sign, and span 1.46 eV (157% of ωB97M-V's).", "of_which_eV": {"zero-point": -0.24, "spin–orbit": 0.0}, "dissociation_energy_of_MnH(CO)4⁻_into_these_in_ωB97M-V_eV": 2.89}, {"dissociative attachment": "e⁻ + MnH(CO)4 → Mn(CO)4 + H⁻", "eV": {"ωB97M-V": 2.13, "PBE0-D3(BJ)": 1.98, "r²SCAN-D4": 2.02, "B2GP-PLYP-D3(BJ)": 2.51, "CCSD(T)": 2.27}, "agreement": "They agree on its sign, and span 0.53 eV (25% of ωB97M-V's).", "of_which_eV": {"zero-point": -0.23, "spin–orbit": 0.0}, "dissociation_energy_of_MnH(CO)4⁻_into_these_in_ωB97M-V_eV": 4.08}, {"ion pair": "e⁻ + MnH(CO)4 → Mn(CO)4⁺ + H⁻ + e⁻", "eV": {"ωB97M-V": 8.59, "PBE0-D3(BJ)": 9.05, "r²SCAN-D4": 9.94, "B2GP-PLYP-D3(BJ)": 10.25, "CCSD(T)": 9.39}, "agreement": "They agree on its sign, and span 1.66 eV (19% of ωB97M-V's).", "of_which_eV": {"zero-point": -0.34, "spin–orbit": 0.0}}]}, {"parts": [{"species": "MnH(CO)3", "name": "tricarbonylhydridomanganese", "spins": {"MnH(CO)3": "triplet", "MnH(CO)3⁺": "sextet", "MnH(CO)3⁻": "doublet"}, "in_ωB97M-V_eV": {"adiabatic ionisation energy": 6.72, "adiabatic electron affinity": 1.46}}, {"species": "CO", "name": "carbon monoxide", "spins": {"CO": "singlet", "CO⁺": "doublet"}, "in_ωB97M-V_eV": {"adiabatic ionisation energy": 14.21}, "notes": ["No form of CO⁻ was found that holds its electron and lies less than 1 eV above CO, in ωB97X-D3(BJ) and without zero-point energy."]}], "thresholds": [{"bond dissociation energy at 0 K": "MnH(CO)4 → MnH(CO)3 + CO", "eV": {"ωB97M-V": 1.33, "PBE0-D3(BJ)": 1.46, "r²SCAN-D4": 1.91, "B2GP-PLYP-D3(BJ)": 2.53, "CCSD(T)": 1.86}, "agreement": "They agree on its sign, and span 1.20 eV (90% of ωB97M-V's).", "of_which_eV": {"zero-point": -0.16, "spin–orbit": 0.0}}, {"dissociative ionisation": "e⁻ + MnH(CO)4 → MnH(CO)3⁺ + CO + 2 e⁻", "eV": {"ωB97M-V": 8.06, "PBE0-D3(BJ)": 8.74, "r²SCAN-D4": 10.01, "B2GP-PLYP-D3(BJ)": 9.56, "CCSD(T)": 8.69}, "agreement": "They agree on its sign, and span 1.95 eV (24% of ωB97M-V's).", "of_which_eV": {"zero-point": -0.28, "spin–orbit": 0.0}, "dissociation_energy_of_MnH(CO)4⁺_into_these_in_ωB97M-V_eV": 0.39}, {"dissociative ionisation": "e⁻ + MnH(CO)4 → MnH(CO)3 + CO⁺ + 2 e⁻", "eV": {"ωB97M-V": 15.55, "PBE0-D3(BJ)": 15.44, "r²SCAN-D4": 15.75, "B2GP-PLYP-D3(BJ)": 16.56, "CCSD(T)": 15.86}, "agreement": "They agree on its sign, and span 1.12 eV (7% of ωB97M-V's).", "of_which_eV": {"zero-point": -0.15, "spin–orbit": 0.0}, "dissociation_energy_of_MnH(CO)4⁺_into_these_in_ωB97M-V_eV": 7.88}, {"dissociative attachment": "e⁻ + MnH(CO)4 → MnH(CO)3⁻ + CO", "eV": {"ωB97M-V": -0.12, "PBE0-D3(BJ)": -0.22, "r²SCAN-D4": -0.08, "B2GP-PLYP-D3(BJ)": 1.24, "CCSD(T)": 0.16}, "agreement": "They disagree on its sign, and span 1.46 eV (1217% of ωB97M-V's).", "of_which_eV": {"zero-point": -0.19, "spin–orbit": 0.0}, "dissociation_energy_of_MnH(CO)4⁻_into_these_in_ωB97M-V_eV": 1.83}, {"ion pair": "e⁻ + MnH(CO)4 → MnH(CO)3⁻ + CO⁺ + e⁻", "eV": {"ωB97M-V": 14.09, "PBE0-D3(BJ)": 13.75, "r²SCAN-D4": 13.75, "B2GP-PLYP-D3(BJ)": 15.26, "CCSD(T)": 14.16}, "agreement": "They agree on its sign, and span 1.51 eV (11% of ωB97M-V's).", "of_which_eV": {"zero-point": -0.18, "spin–orbit": 0.0}}]}], "notes": ["In ωB97M-V the lowest dissociative ionisation here is e⁻ + MnH(CO)4 → MnH(CO)3⁺ + CO + 2 e⁻, at 8.06 eV. It's the lowest in the other methods too.", "In ωB97M-V the lowest dissociative attachment here is e⁻ + MnH(CO)4 → MnH(CO)3⁻ + CO, at -0.12 eV. Another is lower in B2GP-PLYP-D3(BJ)."]}, "structures": [{"species": "MnH(CO)4", "spin": "singlet", "in_ωB97X-D3(BJ)": {"parts": [{"part": "Mn", "count": 1, "Hirshfeld_charge_e": 0.04}, {"part": "H", "count": 1, "distances_Å": {"Mn–H": 1.577}, "Hirshfeld_charge_e": -0.07}, {"part": "CO", "count": 2, "distances_Å": {"Mn–C": 1.854}, "Hirshfeld_charge_e": 0.02}, {"part": "CO", "count": 1, "distances_Å": {"Mn–C": 1.852}, "Hirshfeld_charge_e": -0.01}, {"part": "CO", "count": 1, "distances_Å": {"Mn–C": 1.797}, "Hirshfeld_charge_e": -0.01}], "angles_degrees": {"C–Mn–C": [90, 93, 100, 161], "C–Mn–H": [80, 91, 176]}, "zero_point_energy_eV": 1.128, "atoms_Å": "Mn 0.000 0.000 0.000; H -0.309 -1.231 0.936; C -1.214 0.787 1.159; O -1.928 1.210 1.934; C 1.088 -1.274 -0.795; O 1.764 -2.093 -1.197; C 0.254 1.404 -1.180; O 0.444 2.281 -1.881; C 1.359 0.512 1.058; O 2.216 0.809 1.749"}}, {"species": "MnH(CO)4⁺", "spin": "quartet", "⟨S²⟩_in_ωB97M-V": 3.83, "spins_relaxed": ["doublet", "quartet", "sextet"], "electronic_energies_of_other_low_spins_over_this_one_eV": {"sextet": {"ωB97M-V": 0.2, "PBE0-D3(BJ)": 0.46, "r²SCAN-D4": 0.97, "B2GP-PLYP-D3(BJ)": 0.27}, "doublet": {"ωB97M-V": 0.24, "PBE0-D3(BJ)": 0.14, "r²SCAN-D4": -0.24, "B2GP-PLYP-D3(BJ)": 0.12}}, "starts_relaxed": {"by the learned potential": 60, "by DFT": 6}, "in_ωB97X-D3(BJ)": {"parts": [{"part": "Mn", "count": 1, "Hirshfeld_charge_e": 0.22, "Hirshfeld_spin": 2.89}, {"part": "H", "count": 1, "distances_Å": {"Mn–H": 1.564}, "Hirshfeld_charge_e": -0.04, "Hirshfeld_spin": -0.06}, {"part": "CO", "count": 2, "distances_Å": {"Mn–C": 1.988}, "Hirshfeld_charge_e": 0.19, "Hirshfeld_spin": 0.03}, {"part": "CO", "count": 1, "distances_Å": {"Mn–C": 2.245}, "Hirshfeld_charge_e": 0.24, "Hirshfeld_spin": 0.09}, {"part": "CO", "count": 1, "distances_Å": {"Mn–C": 2.044}, "Hirshfeld_charge_e": 0.2, "Hirshfeld_spin": 0.03}], "angles_degrees": {"C–Mn–C": [98, 101, 102, 107, 146], "C–Mn–H": [78, 90, 164]}, "zero_point_energy_eV": 1.021, "atoms_Å": "Mn 0.000 0.000 0.000; H 1.523 -0.051 -0.352; C -0.024 -0.699 -1.861; O 0.051 -1.107 -2.901; C 0.219 -1.890 1.191; O 0.457 -2.825 1.751; C 0.765 1.336 1.258; O 1.275 2.056 1.949; C -1.963 0.553 0.135; O -3.032 0.882 0.190"}}, {"species": "MnH(CO)4⁻", "spin": "doublet", "⟨S²⟩_in_ωB97M-V": 0.76, "spins_relaxed": ["doublet", "quartet"], "starts_relaxed": {"by the learned potential": 24, "by DFT": 4}, "in_ωB97X-D3(BJ)": {"parts": [{"part": "Mn", "count": 1, "Hirshfeld_charge_e": -0.16, "Hirshfeld_spin": 0.6}, {"part": "H", "count": 1, "distances_Å": {"Mn–H": 1.598}, "Hirshfeld_charge_e": -0.1, "Hirshfeld_spin": 0.01}, {"part": "CO", "count": 2, "distances_Å": {"Mn–C": 1.813}, "Hirshfeld_charge_e": -0.18, "Hirshfeld_spin": 0.16}, {"part": "CO", "count": 1, "distances_Å": {"Mn–C": 1.798}, "Hirshfeld_charge_e": -0.2, "Hirshfeld_spin": 0.08}, {"part": "CO", "count": 1, "distances_Å": {"Mn–C": 1.778}, "Hirshfeld_charge_e": -0.19, "Hirshfeld_spin": 0.0}], "angles_degrees": {"C–Mn–C": [97, 98, 99, 155], "C–Mn–H": [80, 96, 167]}, "zero_point_energy_eV": 1.087, "atoms_Å": "Mn 0.000 0.000 0.000; H -0.252 -1.206 1.018; C -1.329 0.701 1.015; O -2.147 1.108 1.723; C 0.887 -1.333 -0.850; O 1.467 -2.212 -1.326; C -0.030 1.194 -1.344; O -0.030 1.973 -2.203; C 1.378 0.702 0.878; O 2.276 1.159 1.451"}}], "notes_on_the_results": {"doubts": ["ωB97M-V is 0.80 eV from CCSD(T) for e⁻ + MnH(CO)4 → Mn(CO)4⁺ + H⁻ + e⁻ (and over 0.35 eV for the adiabatic electron affinity, the adiabatic ionisation energy and 4 more thresholds), so the main value is unsure.", "CCSD(T) is unsure, since its triples move it by 1.87 eV for e⁻ + MnH(CO)4 → MnH(CO)3⁺ + CO + 2 e⁻ (and over 0.6 eV for the adiabatic ionisation energy and 4 more thresholds).", "The double hybrid lies 1.32 eV outside the other functionals' range for e⁻ + MnH(CO)4 → MnH(CO)3⁻ + CO (and over 0.6 eV for 4 more thresholds). Either side may be wrong, as where one determinant describes a species badly.", "The methods disagree on the spin of MnH(CO)4⁺: the doublet is lower in r²SCAN-D4, by up to 0.24 eV. The relaxed MnH(CO)4⁺ is taken as the quartet in every method.", "The quartet of Mn(CO)4 lies too close to its doublet to be sure of its spin.", "In the reference determinant of B2GP-PLYP-D3(BJ), Mn(CO)4 is a mixture of spins (⟨S²⟩ is 1.08, against 0.75 for a pure doublet), which makes B2GP-PLYP-D3(BJ) less sure.", "The methods disagree on the spin of Mn(CO)4⁺: the triplet is lower in r²SCAN-D4 and B2GP-PLYP-D3(BJ), by up to 0.14 eV. The relaxed Mn(CO)4⁺ is taken as the quintet in every method.", "The methods disagree on the spin of Mn(CO)4⁺: the singlet is lower in r²SCAN-D4, by up to 0.07 eV. The relaxed Mn(CO)4⁺ is taken as the quintet in every method.", "The methods disagree on the spin of MnH(CO)3: the singlet is lower in B2GP-PLYP-D3(BJ), by up to 0.39 eV. The relaxed MnH(CO)3 is taken as the triplet in every method.", "In the reference determinant of CCSD(T), MnH(CO)3 is a mixture of spins (⟨S²⟩ is 2.23, against 2.00 for a pure triplet), which makes CCSD(T) and B2GP-PLYP-D3(BJ) less sure.", "The methods disagree on the spin of MnH(CO)3⁺: the quartet is lower in PBE0-D3(BJ) and r²SCAN-D4, by up to 0.36 eV. The relaxed MnH(CO)3⁺ is taken as the sextet in every method.", "In ωB97M-V, MnH(CO)3⁻ is a mixture of spins (⟨S²⟩ is 1.44, against 0.75 for a pure doublet), and no energy is corrected for that."]}, "run_times": ["ωB97X-D3(BJ) relaxations of a neutral species, with its vibrations, and its single points in four functionals and with spin–orbit coupling, and its ions at that structure, its Hartree–Fock orbitals and its dipole in small fields, in PySCF, 3 runs (8 to 10 atoms): 1,229 to 2,385 s each on 8 vCPUs (AMD EPYC).", "CCSD(T) in a quadruple-zeta basis, in PySCF, 12 runs (9 to 10 atoms): 1,633 to 16,882 s each on 32 vCPUs (AMD EPYC, Intel Xeon).", "search over the ions' shapes, conformers and spins, with the learned potential OrbMol-v2, 3 runs (8 to 10 atoms): 34 to 68 s each on 4 vCPUs (AMD EPYC).", "ωB97X-D3(BJ) relaxations of a cation, with its vibrations, and its single points in four functionals and with spin–orbit coupling, in PySCF, 3 runs (8 to 10 atoms): 969 to 2,219 s each on 8 vCPUs (AMD EPYC, Intel Xeon).", "ωB97X-D3(BJ) relaxations of an anion, with its vibrations, and its single points in four functionals and with spin–orbit coupling, in PySCF, 3 runs (8 to 10 atoms): 1,448 to 2,602 s each on 8 vCPUs (AMD EPYC).", "ωB97X-D3(BJ) relaxations of a neutral species, with its vibrations, and its single points in four functionals and with spin–orbit coupling, and its ions at that structure, its Hartree–Fock orbitals and its dipole in small fields, in PySCF, 2 runs (1 to 2 atoms): 6 to 21 s each on 4 vCPUs (AMD EPYC).", "CCSD(T) in a quadruple-zeta basis, in PySCF, 5 runs (1 to 2 atoms): 4 to 11 s each on 4 vCPUs (AMD EPYC).", "ωB97X-D3(BJ) relaxations of a cation, with its vibrations, and its single points in four functionals and with spin–orbit coupling, in PySCF, 2 runs (1 to 2 atoms): 4 to 26 s each on 4 vCPUs (AMD EPYC).", "ωB97X-D3(BJ) relaxations of an anion, with its vibrations, and its single points in four functionals and with spin–orbit coupling, in PySCF (1 atoms): 4 s on 4 vCPUs (AMD EPYC).", "search over shapes, conformers and spins, with the learned potential OrbMol-v2 (8 atoms): 31 s on 4 vCPUs (AMD EPYC).", "CCSD(T) in a quadruple-zeta basis, in PySCF, 6 runs (8 atoms): 2,144 to 5,001 s each on 16 vCPUs (AMD EPYC).", "ωB97X-D3(BJ) relaxations of an anion, in PySCF (2 atoms): 14 s on 4 vCPUs (AMD EPYC)."]}